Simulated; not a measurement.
{"formula": "La5PdSn2", "space_group": "Pbam", "property": "magnetic ground state among collinear orders", "method": {"name": "r²SCAN", "program": "dft", "known_error": "On metals with no moment on V to Ni or in an f shell in our tests, it told rightly whether a magnet has a net moment or is an antiferromagnet in 4 of 7, gave moments to 7 of 18 that have no magnetic order, and made weak magnets' moments several times too large. Its competing phases and elements may have used any of our builds. Put on one zero, their energies agreed within 0.13 meV per atom in nine of ten, but about one magnetic run in fifty ended in another state."}, "notes": ["The values leave out spin–orbit coupling."], "structure": {"cell": {"a": 8.306, "b": 13.043, "c": 4.807}, "sites": [["La", "2a", 0, 0, 0], ["La", "4g", 0.1529, 0.2861, 0], ["La", "4h", 0.1823, 0.5647, 0.5], ["Pd", "2c", 0, 0.5, 0], ["Sn", "4h", 0.0704, 0.8299, 0.5]], "relaxed_in": "r²SCAN", "starting_structure": "a calculated one from the Alexandria database"}, "values": {"magnetic_order": "none", "kind_of_order_is_decided_in_this_method": true, "net_moment_μB_per_formula_unit": 0.0}, "ground_state": {"method": "r²SCAN", "program": "dft", "energy_above_hull_meV_per_atom": 0}, "notes_on_the_results": {"notes": ["No lower state came from starting with parallel or opposed spins. The first, coarse run had moments, which died in the relaxation."]}}